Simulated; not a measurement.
{"series": "decomposition of an adsorbed fragment, as the crystal changes (reaction: BH₂* → BH* + H*; face: (001)-2×1; cover of the other sites: none; site: the two atoms of one dimer; other atom's group: H; strain: strained by +1.5% in its plane)", "what_changes": "the crystal", "about": "These values are gathered from the members' own records, and the series may have further members that aren't given here. A pair of members is compared in the methods that have both. The methods disagree on it if two put it in opposite orders, each by more than any stated margin, and it's otherwise too close to tell if one is within that margin. Signs are counted likewise. A percentage is null where the mean size is within the margin. Agreement between methods doesn't show that they're right.", "quantities": [{"quantity": "the barrier from the lowest earlier minimum on the surface to the saddle, in eV"}, {"quantity": "the largest rise on the whole way from the reactants to the products, any desorption included, in eV"}, {"quantity": "the reaction energy, in eV", "methods_and_checks": ["Plane-wave PAW DFT on slabs in the DFT code, with no zero-point terms. A learned potential proposed the structures, r²SCAN+rVV10 converged them, and any other method is a single point on those. This sort of step missed our check against measurements. Against a barrier that we estimated from the measured lifetime of SiH₃ on Si(001) and an assumed prefactor, with zero-point terms added and the lowest of our mechanisms, r²SCAN+rVV10 was 0.34 eV too low (36% of its size). On the same structures the error was 0.34 eV (37%) in HSE06-D3(BJ), 0.53 eV (56%) in rev-vdW-DF2, 0.40 eV (43%) in RPBE. RPBE has no dispersion term, so can put a state that dispersion binds, as it does a large adsorbed molecule, far too high. The methods' agreement is therefore also counted without it."], "members": [{"member": "Ge, at the two atoms of one dimer (Ge–BH₂ and Ge–H)", "note": "Its own record lists a doubt.", "r²SCAN+rVV10": 0.01, "HSE06-D3(BJ)": 0.19, "rev-vdW-DF2": 0.23, "RPBE": 0.24}, {"member": "Si, at the two atoms of one dimer (Si–BH₂ and Si–H)", "note": "Its own record lists a doubt. In one of its states a bare dimer is flat, and the methods disagree on what that costs.", "r²SCAN+rVV10": -0.85, "HSE06-D3(BJ)": -0.78, "rev-vdW-DF2": -0.71, "RPBE": -0.74}], "agreement": {"margin": 0.03, "all methods but RPBE": {"on_each_member's_sign": {"agree": 1, "disagree": 0, "too_close_to_tell": 1}, "on_each_pair's_order": {"agree": 1, "disagree": 0}}, "all methods": {"on_each_member's_sign": {"agree": 1, "disagree": 0, "too_close_to_tell": 1}, "on_each_pair's_order": {"agree": 1, "disagree": 0}}, "HSE06-D3(BJ) against r²SCAN+rVV10": {"on_each_member's_sign": {"agree": 1, "disagree": 0, "too_close_to_tell": 1}, "on_each_pair's_order": {"agree": 1, "disagree": 0}, "mean_difference": 0.125, "mean_absolute_difference_as_percent_of_the_mean_size": 29.1, "mean_absolute_difference_in_changes_between_members_as_percent_of_their_mean_size": 12.8}, "rev-vdW-DF2 against r²SCAN+rVV10": {"on_each_member's_sign": {"agree": 1, "disagree": 0, "too_close_to_tell": 1}, "on_each_pair's_order": {"agree": 1, "disagree": 0}, "mean_difference": 0.18, "mean_absolute_difference_as_percent_of_the_mean_size": 41.9, "mean_absolute_difference_in_changes_between_members_as_percent_of_their_mean_size": 9.3}, "RPBE against r²SCAN+rVV10": {"on_each_member's_sign": {"agree": 1, "disagree": 0, "too_close_to_tell": 1}, "on_each_pair's_order": {"agree": 1, "disagree": 0}, "mean_difference": 0.17, "mean_absolute_difference_as_percent_of_the_mean_size": 39.5, "mean_absolute_difference_in_changes_between_members_as_percent_of_their_mean_size": 14.0}}}]}